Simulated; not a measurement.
{"formula": "V3Ge", "space_group": "Pm-3n", "property": "the elastic constants, and the bulk, shear and Young's moduli", "method": {"name": "small strains, starting from the crystal as relaxed in LDA", "program": "our DFT code", "run_in": "LDA", "as_run": ["Our DFT code strained the relaxed crystal, in LDA."], "in_general": "The cell is strained slightly along each independent direction, its atoms are relaxed, and the elastic constants are read from the stresses, in the ground state's own method and magnetic order. The moduli are Hill's means for a dense polycrystal at 0 K. They say how a perfect crystal gives at first, and nothing of when it yields or breaks. Our DFT code, VASP or ABINIT gives the forces and stresses, and our own scripts fit the constants to them. Outside our DFT code they also relax the atoms, and they correct VASP's stress for its cutoff."}, "notes": ["Our DFT code strained the relaxed crystal, in LDA."], "structure": {"cell": {"a": 4.659}, "sites": [["V", "6c", 0.25, 0, 0.5], ["Ge", "2a", 0, 0, 0]], "relaxed_in": "LDA", "starting_structure": "a measured one from the Crystallography Open Database"}, "values": {"bulk_modulus_in_GPa": 216, "shear_modulus_in_GPa": 39, "Young's_modulus_in_GPa": 109}, "notes_on_the_results": {"notes": ["Elastic constants in GPa (atoms relaxed under strains of about 2%): C₁₁ = 242, C₁₂ = 203, C₄₄ = 60.7.", "A polycrystal, by Hill's mean: bulk modulus 216 GPa, shear modulus 38.6 GPa, Young's modulus 109 GPa, Poisson's ratio 0.42."]}, "run_times": {"this_calculation": ["Our DFT code, LDA relaxation in a fixed cell for the elastic constants, 2 runs (8 atoms, 15×15×15 k-mesh): 44 s (6 steps) and 84 s (8 steps) on 16 vCPUs (AMD EPYC)."]}}